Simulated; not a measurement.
{"formula": "HfTiMnRu", "space_group": "F-43m", "property": "magnetic moments under pressure", "method": {"name": "r²SCAN, from cells of slightly less and more volume with the shape and atoms relaxed, at 0 K", "program": "dft", "known_error": "In our tests of r²SCAN on three strongly magnetic metals, the net moment's fall with pressure was within 12% of the measured one in two of them, but three times too small in YFe₂, and in 29 crystals whose d ln m/d ln V was 1 or more, another meta-GGA found no magnetic order in half, and typically differed by a factor of two in the rest."}, "notes": ["The values leave out spin–orbit coupling.", "The remaining notes are on the crystal's structure and ground state.", "r²SCAN can give a metal moments that are too large, or that the real one lacks, and can choose the wrong order."], "caution": "Some of these results are doubtful; see the notes after them.", "structure": {"cell": {"a": 6.25}, "sites": [["Hf", "4a", 0, 0, 0], ["Ti", "4b", 0.5, 0.5, 0.5], ["Mn", "4c", 0.25, 0.25, 0.25], ["Ru", "4d", 0.75, 0.75, 0.75]], "relaxed_in": "r²SCAN", "starting_structure": "a calculated one from the Alexandria database"}, "values": {"log_moment_slope_with_log_volume": 8.79, "hydrostatic_bulk_modulus_GPa": 138}, "ground_state": {"method": "r²SCAN", "program": "dft", "energy_above_hull_meV_per_atom": 110, "magnetic_order": "ferrimagnetic"}, "notes_on_the_results": {"notes": ["With 2% less and more volume (steps of 0.02 in ln V), and the shape and atoms relaxed, in the same magnetic order, the pressure changes by +2.97 and −2.55 GPa, which is a bulk modulus of 138 GPa.", "The integral of the spin density's size, which is 0.77 μB per atom, changes by −17.08% when squeezed and by +18.07% when stretched, so d ln m/d ln V is 8.79. The net moment changes by −0.095 and +0.089 μB per formula unit.", "Its elastic constants didn't settle whether the structure is mechanically stable, and these results are for it with its symmetry kept."]}, "run_times": {"this_property": ["r²SCAN relaxation in a fixed cell, 3 runs (4 atoms, 15×15×15 k-mesh, spin-polarised, 1 step): 10 to 19 s each on 16 vCPUs (Intel Xeon), summing to 43 s."]}}